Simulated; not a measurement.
{"formula": "Cs2Ge3Br8", "space_group": "C2/m", "property": "Bader charges", "method": {"name": "r²SCAN+rVV10, with Bader's analysis of the density", "program": "our DFT code", "known_error": "In our tests on over 100 crystals, our DFT code's and VASP's mean charges of an element differed by 0.01 e in the median, and by about 0.3 e at most, in perchlorates, where our DFT code's match a calculation with all the electrons."}, "notes": ["Sites are numbered by element in the order of the structure's list, and are given only where an element's atoms differ by 0.05 e or more.", "A Bader charge is not an oxidation state: in a salt it's usually smaller, and in an alloy it also counts how the atoms share the space.", "Our own script averages the atoms' charges, and gives any maximum of the density on a bond between two like atoms of a non-metal or metalloid to those atoms.", "The remaining notes are on the crystal's structure and ground state.", "The gap of a halide in r²SCAN+rVV10 is typically 25 to 35% too narrow, by our tests."], "values": {"mean_charges_e": {"Cs": 0.85, "Ge": 1.02, "Br": -0.6}, "charges_of_unlike_sites_e": {"Br1": -0.61, "Br2": -0.55, "Br3": -0.61}, "mean_basin_volumes_Å3": {"Cs": 39.2, "Ge": 18.0, "Br": 39.1}}, "structure": {"cell": {"a": 17.075, "b": 8.019, "c": 7.289, "beta": 105.99}, "sites": [["Cs", "4i", 0.257, 0, 0.8169], ["Ge", "2a", 0, 0, 0], ["Ge", "4h", 0, 0.2554, 0.5], ["Br", "4i", 0.106, 0, 0.3738], ["Br", "4i", 0.4018, 0, 0.5562], ["Br", "8j", 0.0917, 0.2462, 0.8819]], "relaxed_in": "r²SCAN+rVV10", "starting_structure": "a calculated one from the Alexandria database"}, "ground_state": {"method": "r²SCAN+rVV10", "program": "our DFT code", "energy_above_hull_meV_per_atom": 81, "magnetic_order": "none"}, "notes_on_the_results": {"notes": ["The basins leave out 7% of the cell, where the density is under 0.001 electrons per bohr³."]}, "run_times": {"this_property": ["Our DFT code, r²SCAN+rVV10 single point with Bader charges (13 atoms, 80 k-points): 8 s on 16 vCPUs (AMD EPYC)."]}}